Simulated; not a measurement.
{"formula": "Ca3Al3N5", "space_group": "P-1", "property": "dielectric response", "method": {"name": "r²SCAN perturbation theory, at 0 K", "program": "dft", "known_error": "In our tests against measurements, in r²SCAN, electronic permittivities of main-group and closed-shell compounds were typically 4% too high (65 crystals), and static ones under 20 were 4% off (85, mostly measured at room temperature)."}, "notes": ["The indices and the reflectance, at normal incidence, hold well below the gap and above the vibrations, and the polarisability is by Clausius and Mossotti's relation. A single permittivity is a mean over directions, and the single index and the reflectance follow from the mean electronic permittivity. The principal indices are listed lowest first, and the birefringence is their spread.", "Tensors have x along a and y in the plane of a and b, and a Born tensor is that of the atom at its site's listed position, with a row for each direction of the field. An element's sites are numbered in the structure's order.", "The listed frequencies are harmonic, at Γ and transverse, with each degenerate set given once. Stability away from Γ wasn't calculated.", "The remaining notes are on the crystal's structure and ground state.", "The gap in r²SCAN is typically 20 to 30% too narrow, by our tests."], "caution": "Some of these results are doubtful; see the notes after them.", "values": {"static_permittivity": 16.2, "electronic_permittivity": 4.8, "ionic_permittivity": 11.4, "refractive_index": 2.19, "principal_refractive_indices": [2.169, 2.192, 2.208], "birefringence": 0.038, "reflectance_below_the_gap": 0.139, "electronic_polarisability_Å3_per_formula_unit": 19.4, "static_permittivity_tensor": [[18.3, -2.3, 1.6], [-2.3, 16.5, 1.2], [1.6, 1.2, 13.9]], "electronic_permittivity_tensor": [[4.84, 0.03, 0.03], [0.03, 4.72, 0.04], [0.03, 0.04, 4.83]], "born_charges_e": [{"site": "Ca1", "mean": 2.35, "tensor": [[2.4, 0.1, 0.04], [0.07, 2.17, 0.21], [0.09, 0.2, 2.46]]}, {"site": "Ca2", "mean": 2.34, "tensor": [[2.51, -0.02, 0.06], [-0.01, 2.33, -0.12], [0.05, -0.08, 2.2]]}, {"site": "Ca3", "mean": 2.33, "tensor": [[2.08, 0.06, -0.11], [0.17, 2.56, 0.14], [-0.13, 0.09, 2.35]]}, {"site": "Al1", "mean": 2.29, "tensor": [[2.56, -0.24, 0.19], [-0.31, 2.06, -0.18], [0.16, -0.16, 2.25]]}, {"site": "Al2", "mean": 2.36, "tensor": [[2.56, -0.04, 0.11], [-0.02, 2.12, -0.23], [0.03, -0.22, 2.4]]}, {"site": "Al3", "mean": 2.26, "tensor": [[2.11, 0.08, -0.21], [0.16, 2.49, 0.06], [-0.18, 0.04, 2.19]]}, {"site": "N1", "mean": -2.75, "tensor": [[-3.28, -0.22, 0.19], [-0.24, -2.37, 0.45], [0.17, 0.42, -2.6]]}, {"site": "N2", "mean": -2.8, "tensor": [[-2.76, -0.22, 0.08], [-0.27, -2.88, 0.3], [0.12, 0.41, -2.76]]}, {"site": "N3", "mean": -2.84, "tensor": [[-2.97, 0, -0.17], [-0.04, -2.91, -0.03], [-0.29, 0.03, -2.64]]}, {"site": "N4", "mean": -2.77, "tensor": [[-2.59, 0.3, -0.25], [0.24, -2.79, -0.15], [-0.07, -0.12, -2.92]]}, {"site": "N5", "mean": -2.78, "tensor": [[-2.62, 0.19, 0.07], [0.25, -2.78, -0.46], [0.05, -0.6, -2.94]]}], "infrared_active_frequencies_cm-1": [89, 137, 156, 184, 199, 203, 225, 238, 253, 290, 325, 339, 351, 370, 395, 413, 430, 462, 478, 544, 553, 557, 601, 619, 635, 657, 669, 716, 811, 826], "permittivity_that_each_adds": [2.76, 1.27, 0.33, 0.64, 0.19, 0.49, 1.16, 0.42, 0.42, 0.25, 0.34, 0.16, 0.07, 0.04, 0.18, 0.02, 0.34, 0.21, 0.02, 0.13, 0.09, 0.05, 0.7, 0.14, 0.29, 0.18, 0.09, 0.29, 0.07, 0.07], "other_optical_frequencies_cm-1": [113, 147, 158, 179, 188, 205, 210, 225, 245, 256, 276, 299, 309, 316, 332, 357, 388, 392, 416, 434, 478, 506, 534, 550, 563, 581, 620, 646, 675, 706, 787, 803, 843], "highest_polar_longitudinal_frequency_cm-1": 873}, "structure": {"cell": {"a": 5.626, "b": 6.91, "c": 8.286, "alpha": 108.28, "beta": 104.55, "gamma": 95.87}, "sites": [["Ca", "2i", 0.163, 0.1416, 0.2009], ["Ca", "2i", 0.1664, 0.3619, 0.8833], ["Ca", "2i", 0.3107, 0.9234, 0.6066], ["Al", "2i", 0.2057, 0.4532, 0.571], ["Al", "2i", 0.3746, 0.6231, 0.2898], ["Al", "2i", 0.4062, 0.8143, 0.9693], ["N", "2i", 0.113, 0.563, 0.3859], ["N", "2i", 0.2472, 0.7237, 0.1097], ["N", "2i", 0.2628, 0.022, 0.8978], ["N", "2i", 0.3365, 0.2094, 0.517], ["N", "2i", 0.4646, 0.6037, 0.7852]], "relaxed_in": "r²SCAN", "starting_structure": "a calculated one from the Materials Project"}, "ground_state": {"method": "r²SCAN", "program": "dft", "energy_above_hull_meV_per_atom": 0, "magnetic_order": "none"}, "notes_on_the_results": {"notes": ["The k-mesh may be coarse for the vibrations. It wasn't refined further, since a small error in their forces would change the static permittivity by under 4%.", "Of the 11.4 that the ions add to the mean permittivity, 2.76 comes from the vibration at 89 cm⁻¹ (kinetic energy 75% Ca, 13% N and 11% Al), 1.27 from that at 137 cm⁻¹ (74% Ca and 19% N) and 1.16 from that at 225 cm⁻¹ (46% Ca, 34% N and 20% Al). The polar vibrations' mean frequency, weighted by what each adds and taken over inverse squares, is 148 cm⁻¹.", "The lowest optical vibration's kinetic energy is 75% Ca, 13% N and 11% Al, and the highest one's 86% N and 14% Al.", "The structure's symmetry forbids piezoelectricity."]}, "run_times": {"this_property": ["r²SCAN DFPT Γ-point phonons, permittivity and Born charges with their ground state (22 atoms, 36 k-points, further k-points of its own for the field's response): 53 s on 16 vCPUs (AMD EPYC)."]}}